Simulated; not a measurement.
{"formula": "YOs2", "space_group": "P6_3/mmc", "property": "relaxed structure and ground state", "method": {"name": "PBE", "program": "VASP 6.6.1", "in_general": "The crystal is relaxed with density functional theory in VASP, a plane-wave PAW code, using PBE, a GGA functional, with spin. DFT starts from a learned potential's guess (PET-MAD or PET-OMat) where that lies near the starting structure, and from the starting structure too where the guess goes far. A few collinear magnetic orders are tried wherever a moment survives, and the relaxation keeps the starting symmetry unless such an order lowers it. All this is at 0 K, for perfectly ordered crystals, without zero-point energy, spin–orbit coupling, a Hubbard U or long-range dispersion forces. VASP gives the energies, forces and stresses, and our own optimiser moves the atoms and the cell, with the stress corrected for the finite cutoff."}, "values": {"volume_Å3_per_atom": 18.11, "density_g_per_cm3": 14.34, "formation_energy_eV_per_atom": -0.302, "band_gap_eV": 0.0, "magnetic_order": "none"}, "structure": {"cell": {"a": 5.318, "c": 8.874}, "sites": [["Y", "4f", "1/3", "2/3", 0.0658], ["Os", "2a", 0, 0, 0], ["Os", "6h", 0.8284, 0.6568, 0.25]], "relaxed_in": "PBE", "starting_structure": "a calculated one from the Materials Project", "before_relaxation": {"space_group": "P6_3/mmc", "cell": {"a": 5.278, "c": 8.931}, "sites": [["Y", "4f", "1/3", "2/3", 0.0657], ["Os", "2a", 0, 0, 0], ["Os", "6h", 0.8288, 0.6576, 0.25]]}}, "notes_on_the_results": {"notes": ["Relaxed YOs₂: space group P6_3/mmc, 12 atoms in the primitive cell, 18.11 Å³ per atom, 14.34 g/cm³", "Neighbours: Y has 12 Os (6 at 3.12, 3 at 3.13 and 3 at 3.17 Å) and 4 Y (1 at 3.27 and 3 at 3.28 Å). Os1 has 6 Os at 2.72 Å and 6 Y at 3.13 Å [icosahedron]. Os2 has 6 Os (2 at 2.58, 2 at 2.72 and 2 at 2.74 Å) and 6 Y (4 at 3.12 and 2 at 3.17 Å) [icosahedron].", "Formation energy: −0.302 eV per atom, from hcp Y (space group P6_3/mmc) and hcp Os (space group P6_3/mmc).", "Magnetism: no moments. No lower state came from starting with parallel or opposed spins.", "Band gap (PBE): none, so it is a metal. The density of states at the Fermi level, averaged over about 0.1 eV, is 1.16 per eV per atom."]}, "run_times": {"this_calculation": ["VASP, PBE single point, 10 runs (12 atoms): from 37 s (144 k-points, light settings) to 2.5 min (144 k-points, spin-polarised, light settings) on 16 vCPUs, summing to 16 min.", "The learned potential PET-OMat, finite-difference Hessian to precondition DFT's relaxation, 2 runs (12 atoms): 9 to 10 s each on 4 vCPUs (AMD EPYC).", "VASP, PBE relaxation, 2 runs (12 atoms, 3 steps): 2.6 min (144 k-points) and 4.0 min (320 k-points) on 16 vCPUs (Intel Xeon).", "VASP, PBE single point with band energies (12 atoms, 320 k-points, bands at 64 k-points): 2.5 min on 16 vCPUs (Intel Xeon).", "Together these used 6.6 vCPU-hours."]}}